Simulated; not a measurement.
{"formula": "Ta6RhSn", "space_group": "Pm-3", "property": "relaxed structure and formation energy", "method": {"name": "r²SCAN", "program": "dft", "known_error": "On alloys and other crystals with few anions or none in our tests, it missed measured formation enthalpies by 0.05 eV per atom and volumes by 1.5% on average. Its competing phases and elements may have used any of our builds. Put on one zero, their energies agreed within 0.13 meV per atom in nine of ten, but about one magnetic run in fifty ended in another state."}, "notes": ["A learned potential took the relaxation's first steps, and DFT finished it. No distortion of lower symmetry was looked for, except any that an order of spins or orbitals brings, so the crystal may be unstable against one.", "The values with spin–orbit coupling rest on a further run, with no atom moved. All the others leave it out.", "The hull is built from a list of measured and predicted phases of these elements, in the same method. Most of those were relaxed by a learned potential and then loosely by DFT, which in a few left the potential's cell as it was.", "In our tests the cohesive energies of 22 transition metals missed by 0.4 eV per atom on average, and a compound carries its elements' errors in proportion.", "The states at the Fermi level are averaged over about 0.1 eV.", "The formation energy is relative to bcc Ta, fcc Rh and grey Sn.", "Our list of phases has no other structure of this formula, so none was compared.", "r²SCAN puts grey tin, the reference for Sn, about 0.1 eV per atom too far below white tin, the metal (against the real difference in Mehl et al., arXiv:2010.07168). So a metal's formation energy can be about 0.1 eV too high for each Sn atom, as our fit to measured intermetallics also finds, with a wide scatter. That changes its energy above the hull only where elemental Sn is a competing phase."], "values": {"formation_energy_eV_per_atom": -0.157, "energy_above_hull_meV_per_atom": 77, "cohesive_energy_eV_per_atom": 7.21, "band_gap_eV": 0.0, "states_at_fermi_level_per_eV_per_atom": 1.03, "unenhanced_sommerfeld_coefficient_mJ_per_K2_per_mol_of_atoms": 2.43, "density_g_per_cm3": 15.27, "volume_Å3_per_atom": 17.77, "magnetic_order": "none", "formation_energy_with_spin_orbit_eV_per_atom": -0.166, "band_gap_with_spin_orbit_eV": 0.0, "states_at_fermi_level_with_spin_orbit_per_eV_per_atom": 0.96, "dimensions_of_bonding": 3, "is_polar": false, "nearest_neighbours_Å": {"Ta–Ta": 2.56, "Ta–Rh": 2.91, "Ta–Sn": 2.93}, "neighbours": {"Ta": "10 Ta (1 at 2.56, 1 at 2.66 and 8 at 3.20 Å), 2 Rh at 2.91 Å and 2 Sn at 2.93 Å", "Rh": "12 Ta at 2.91 Å [icosahedron]", "Sn": "12 Ta at 2.93 Å [icosahedron]"}, "lowest_mixture_of_other_formulas": [{"formula": "Ta13Sn3", "space_group": "Pmmm", "share_of_atoms": 0.526, "formation_energy_eV_per_atom": -0.091, "structure_is_from": "our own calculations"}, {"formula": "Ta3Rh", "space_group": "Pm-3n", "share_of_atoms": 0.395, "formation_energy_eV_per_atom": -0.364, "structure_is_by_analogy": true}, {"formula": "TaRhSn", "space_group": "F-43m", "share_of_atoms": 0.079, "formation_energy_eV_per_atom": -0.524, "structure_is_from": "the Materials Project"}], "energy_above_that_mixture_meV_per_atom": 77}, "structure": {"cell": {"a": 5.219}, "sites": [["Ta", "6f", 0.2456, 0, 0.5], ["Rh", "1a", 0, 0, 0], ["Sn", "1b", 0.5, 0.5, 0.5]], "relaxed_in": "r²SCAN", "before_relaxation": {"source": "a calculated one from the Open Quantum Materials Database", "space_group": "Pm-3", "cell": {"a": 5.244}, "sites": [["Ta", "6f", 0.2458, 0, 0.5], ["Rh", "1a", 0, 0, 0], ["Sn", "1b", 0.5, 0.5, 0.5]]}}, "notes_on_the_results": {"notes": ["No lower state came from starting with parallel or opposed spins."]}, "run_times": {"relaxation_and_ground_state": ["The learned potential PET-MAD, first guess at the structure, which DFT may not use (8 atoms): 10 s on 4 vCPUs (AMD EPYC).", "r²SCAN single point, 9 runs (8 atoms): from 6 s (250 k-points, light settings) to 22 s (250 k-points, spin-polarised, light settings) on 4 vCPUs, summing to 1.9 min.", "r²SCAN single point (16 atoms, 5×5×5 k-mesh, spin-polarised, light settings): 8 s on 16 vCPUs (AMD EPYC).", "r²SCAN relaxation (8 atoms, 250 k-points, 5 steps): 8 s on 4 vCPUs (AMD EPYC).", "r²SCAN single point with band energies (8 atoms, 432 k-points, bands at 100 k-points): 16 s on 4 vCPUs (Intel Xeon).", "r²SCAN single point with density of states (8 atoms, 128 k-points, 1,024-point k-mesh for the density of states): 12 s on 4 vCPUs (Intel Xeon).", "r²SCAN+SOC single point with density of states (8 atoms, 128 k-points, 1,024-point k-mesh for the density of states): 10 s on 16 vCPUs (AMD EPYC).", "Together these used 16 vCPU-minutes."]}}